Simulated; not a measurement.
{"material": "amorphous Sb₄₀Se₃₄Te₂₆", "nominal_atomic_percent": {"Sb": 40.0, "Se": 34.0, "Te": 26.0}, "how_its_cells_were_made": "A learned potential (a NEP) cooled 6 melts of about 100 atoms (starting temperature 1200 K) at 0.7 to 2.1 K/ps, under 0.3 GPa, and another, PET-MAD, annealed them. VASP, in r²SCAN+rVV10 without spin, then relaxed each glass's atoms and volume at 0 K. The melts were cooled under a load, which was chosen to bring six trial glasses near their measured densities. So fast a quench leaves more disorder than a real glass has, and the composition may really crystallise or unmix.", "remarks": ["Some of these results are doubtful; see the notes after them."], "cell": "Number 2 of 5. One cell's values scatter about the glass's.", "atoms_in_the_cell": {"Sb": 40, "Se": 34, "Te": 26}, "structure": {"method": "A learned potential's quench, last relaxed in r²SCAN+rVV10 by our DFT code.", "cubic_cell_side_angstrom": 14.825, "positions_angstrom": {"Sb": [[12.35, 11.52, 13.74], [14.57, 10.02, 4.93], [10.61, 9.87, 6.75], [11.71, 8.15, 0.36], [12.61, 4.25, 12.12], [7.36, 11.47, 5.57], [0.02, 8.11, 12.54], [5.04, 9.26, 12.29], [8.04, 0.35, 2.45], [14.75, 3.67, 0.94], [5.95, 5.19, 11.95], [2.7, 3.89, 12.54], [2.39, 9.88, 1.95], [1.53, 0.36, 8.97], [9.84, 4.85, 6.79], [9.31, 2.88, 10.1], [10.52, 3.53, 2.49], [9.1, 7.57, 3.45], [1.41, 1.66, 4.77], [4.78, 3.84, 5.02], [4.4, 12.47, 8.62], [2.79, 8.68, 8.56], [0.07, 12.72, 1.83], [2.18, 4.37, 8.58], [13.24, 6.91, 8.2], [3.86, 1.7, 1.65], [8.99, 7.74, 11.87], [13.73, 11.09, 9.05], [2.99, 6.02, 1.15], [3.07, 14.26, 12.7], [4.69, 12.28, 0.75], [6.19, 7.78, 8.63], [9.3, 10.94, 1.93], [7.97, 0.98, 6.48], [13.18, 2.86, 8.4], [4.92, 7.8, 4.53], [12.72, 4.32, 4.23], [12.02, 0.18, 1.49], [7.19, 14.05, 10.46], [9.48, 1.68, 13.85]], "Se": [[5.44, 14.74, 0.4], [0.34, 7.12, 10.16], [12.57, 3.07, 14.52], [1.37, 11.83, 4.26], [0.8, 5.27, 13.55], [11.58, 5.27, 9.36], [14.17, 0.43, 7.59], [7.59, 5.93, 9.95], [0.54, 8.98, 7.22], [11.0, 9.41, 3.21], [11.28, 2.59, 6.52], [14.11, 10.65, 11.99], [12.5, 12.85, 2.89], [13.71, 13.68, 14.24], [3.74, 6.23, 11.16], [11.55, 6.44, 5.41], [9.03, 12.66, 3.94], [10.38, 0.96, 3.56], [4.91, 0.2, 9.79], [9.02, 0.22, 8.76], [9.76, 9.48, 13.92], [13.91, 1.7, 2.74], [2.45, 12.24, 14.25], [12.45, 7.12, 12.82], [3.16, 8.31, 14.72], [14.71, 10.13, 1.24], [8.99, 11.74, 7.58], [4.47, 4.41, 14.47], [2.36, 3.77, 3.59], [7.34, 9.32, 2.38], [2.14, 13.0, 7.55], [0.81, 3.0, 10.25], [4.29, 6.02, 6.38], [2.97, 0.01, 3.42]], "Te": [[7.33, 1.63, 11.95], [9.15, 13.84, 0.17], [12.82, 11.85, 6.35], [0.57, 14.04, 11.38], [3.38, 2.16, 6.96], [7.21, 9.81, 10.4], [2.85, 10.65, 10.63], [0.08, 4.73, 6.72], [10.52, 12.36, 11.73], [11.54, 9.28, 9.38], [11.68, 1.65, 11.02], [2.14, 7.77, 3.8], [6.79, 3.24, 7.57], [8.49, 4.19, 4.31], [7.61, 2.77, 0.84], [4.46, 10.09, 6.75], [1.84, 1.37, 14.42], [5.84, 13.82, 6.15], [9.77, 4.64, 12.55], [12.21, 13.37, 9.81], [6.92, 7.19, 13.7], [9.82, 6.17, 1.06], [5.54, 5.87, 2.49], [13.89, 6.09, 2.22], [8.15, 7.82, 6.65], [6.35, 11.56, 13.4]]}}, "density": {"method": "The volume that VASP's r²SCAN+rVV10 gave after the learned potential's quench.", "known_error": "It was about 4% under the measured density in 32 chalcogenide glasses and films.", "g_per_cm3": 5.54}, "thermal_conductivity": {"method": "Calculated by the harmonic theory of Allen and Feldman, in r²SCAN+rVV10 without spin, by our plane-wave PAW DFT code. That relaxed the cell's atoms again at its volume, to 0.003 eV/Å, and found its force constants by perturbation theory, at 300 eV and Γ. They were interpolated to 4×4×4 wavevectors, with the long-ranged forces of the Born charges. A mode's diffusivity sums its couplings to the others by the heat flux, and we gave that sum's delta function a Gaussian's standard deviation of 0.3 meV, which is four spacings of the lower half of the modes. The modes have Bose–Einstein statistics, and the structure is frozen at every temperature. Anharmonicity, the long free paths of sound waves, any electrons' heat and a film's interfaces are left out.", "known_error": "It usually reads low, and it failed its check on changes. For about 35 chalcogenide glasses and films at room temperature, it gave a median of about 0.75 of the measured value, and 0.6 to 1.15 for eight in ten. Most bulk selenides read about 0.7, as did Ge₂Sb₂Te₅, the best-measured film, while one laboratory's films and two Te-rich glasses mostly read high. It followed the changes among bulk Ge–Ga–Se glasses, but among like tellurides it did worse than assuming none. Other temperatures are unchecked, and many such glasses soften or crystallise below 600 K.", "cautions": ["Some of these results are doubtful; see the notes after them."], "at_300_k_w_per_m_k": 0.175, "along_x_y_and_z_at_300_k_w_per_m_k": [0.157, 0.177, 0.19], "by_temperature_w_per_m_k": {"100 K": 0.16, "150 K": 0.169, "200 K": 0.172, "250 K": 0.174, "300 K": 0.175, "400 K": 0.175, "500 K": 0.176, "600 K": 0.176}, "notes_on_the_results": {"cautions": ["In this cell, some interpolated modes away from Γ are imaginary, and are left out."]}}, "dielectric_response": {"method": "Perturbation theory in r²SCAN+rVV10 by our DFT code, on one shifted k-point, with the ions' part from the harmonic modes at Γ. One soft mode can dominate that part in a cell.", "known_error": "These weren't checked against measurements, and defect levels in a quenched cell's gap can inflate them. In 99 chalcogenide cells the electronic constant was a median 6% above that of a method in VASP, and the static one 9%. In this cell, the program warned that the k-points may be too few for this response.", "electronic_dielectric_constant": 15.4, "static_dielectric_constant": 52.1, "mean_born_charges_e": {"Sb": 3.53, "Se": -2.71, "Te": -1.89}}, "notes_on_the_results": {"remarks": ["1 of the 6 melts showed Bragg peaks at first, and ended amorphous only when cooled again, faster.", "1 of the 6 melts ended with crystallites or stacked layers, and is left out."]}, "run_times": ["r²SCAN+rVV10 relaxation, perturbation theory with a field and Allen–Feldman sums in our DFT code (100 atoms): 2,788 s on 16 vCPUs (AMD EPYC)."]}